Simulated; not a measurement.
{"formula": "KCr3F9", "space_group": "Amm2", "property": "electric field gradients and quadrupole couplings", "method": {"name": "r²SCAN+U (U = 1 eV on Cr)", "program": "dft", "known_error": "In our tests on 74 crystals, none a known magnet or with a U, 83 quadrupole couplings lay typically 10% from the measured ones, but small ones can be far off, and in four salts with nearly degenerate d orbitals Fe's Mössbauer splittings were mostly 1.6 to 3 times too large."}, "notes": ["The gradients are for atoms at rest. Vzz is the tensor's principal value of largest size. A coupling is the size of eQVzz/h, for the isotope's tabulated quadrupole moment Q (Stone, IAEA, INDC(NDS)-0833, 2021). A site's number counts its element's sites in the structure's order.", "The gradients are those of the magnetic state, whose order, uneven filling of the orbitals or slight distortion can give a site a gradient or an asymmetry that the structure's symmetry forbids. Where it makes a site's atoms differ, the largest is given. An NQR line leaves out the hyperfine field of that order, which would split it.", "The remaining notes are on the crystal's structure and ground state.", "r²SCAN+U can choose the wrong magnetic order, or give one to a crystal that really has none."], "caution": "The crystal's structure or ground state is in some doubt; see the notes after the results.", "structure": {"cell": {"a": 3.941, "b": 7.395, "c": 12.839}, "sites": [["K", "2a", 0, 0, 0], ["Cr", "2b", 0.5, 0, 0.4499], ["Cr", "4e", 0.5, 0.2488, 0.7008], ["F", "2a", 0, 0, 0.4518], ["F", "2b", 0.5, 0, 0.152], ["F", "2b", 0.5, 0, 0.7454], ["F", "4d", 0, 0.2434, 0.1954], ["F", "4e", 0.5, 0.1936, 0.3481], ["F", "4e", 0.5, 0.1979, 0.5512]], "relaxed_in": "r²SCAN+U (U = 1 eV on Cr)", "starting_structure": "a calculated one from the Alexandria database"}, "values": {"sites": {"K": {"Vzz_1e21_V_per_m2": 0.5, "asymmetry": 0.31, "Vzz_axis": "along a", "isotope": "39K", "quadrupole_coupling_size_MHz": 0.724, "highest_NQR_line_MHz": 0.367}, "Cr1": {"Vzz_1e21_V_per_m2": -4.78, "asymmetry": 0.25, "isotope": "53Cr", "quadrupole_coupling_size_MHz": 17.3, "highest_NQR_line_MHz": 8.76}, "Cr2": {"Vzz_1e21_V_per_m2": -4.79, "asymmetry": 0.25, "isotope": "53Cr", "quadrupole_coupling_size_MHz": 17.4, "highest_NQR_line_MHz": 8.78}, "F1": {"Vzz_1e21_V_per_m2": 13.2, "asymmetry": 0.04}, "F2": {"Vzz_1e21_V_per_m2": 9.24, "asymmetry": 0.44}, "F3": {"Vzz_1e21_V_per_m2": 10.8, "asymmetry": 0.34}, "F4": {"Vzz_1e21_V_per_m2": 12.8, "asymmetry": 0.08}, "F5": {"Vzz_1e21_V_per_m2": 10.7, "asymmetry": 0.37}, "F6": {"Vzz_1e21_V_per_m2": 9.64, "asymmetry": 0.46}}}, "ground_state": {"method": "r²SCAN+U", "program": "dft", "energy_above_hull_meV_per_atom": 13, "magnetic_order": "ferromagnetic"}, "notes_on_the_results": {"notes": ["At Cr1, Cr2, F1, F2, F3, F4, F5 and F6, a coarser mesh of k-points may change the gradient by up to a quarter, or by 0.04 × 10²¹ V/m² where it is small.", "The remaining notes are on the crystal's structure and ground state.", "The crystal's relaxation began in space group P6/mmm with 13 atoms in the primitive cell, and didn't keep that symmetry.", "The lowest calculated mixture of competing phases rests on the fitted energy of Cr, with which that metal's compounds are usually off by 0.1 eV for each of its atoms, and seldom by over 0.3. Alloys and other metal-rich compounds of Cr are left out in r²SCAN+U, and one of them might lower the mixture.", "The electrons with a U may settle in several states, and this is the lowest that a search found in this cell.", "The ground state's Fermi level lies about 0.7 eV above a gap of about 1.5 eV, with 1 electron between them for every 13 atoms.", "The crystal comes out as a metal with its U, which suits insulators: a U favours moments, and an order of charges or orbitals that would open a gap can be missed."]}, "run_times": {"this_property": ["r²SCAN+U single point with electric field gradients, 2 runs (26 atoms, spin-polarised): 1.8 min (162 k-points) and 3.4 min (270 k-points) on 16 vCPUs (Intel Xeon)."]}}